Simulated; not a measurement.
{"formula": "Ru6ZnAl5", "space_group": "Immm", "property": "orbital make-up of the electronic states", "method": {"name": "r²SCAN, with Löwdin's projections of the states", "program": "our DFT code", "known_error": "In our tests on 61 crystals, our DFT code and VASP agreed within 0.05 eV on a centre and 1 point on a share nine times in ten, but another choice of orbitals often changes a share by 10 to 60% of itself, and typically moves a centre by 0.1 eV, or by 0.3 for an early metal's d and 0.7 for a metal's p."}, "notes": ["Our DFT code projects the states on free atoms' orbitals, made orthogonal by Löwdin's method, and our own script averages over energy, so counts and shares are approximate.", "A shell's centre is the mean energy of the middle 80% of its filled states, over all its element's atoms, and its marks are the means around their 10% and 90% points. Its count includes its share of the bonds, so a formally empty shell has one too.", "In our tests against measurement (in arXiv:1505.05245 and arXiv:2007.11150), r²SCAN put the d states of Zn and Cd 1.6 to 3.2 eV too high.", "Energies are from the Fermi level, and states are counted down to −12 eV, or −17 for Zn 3d and Al 3p. A shell may have gaps between its marks, so its centre is a mean and needn't be a level. Weight in a distant band can pull a mark far out, and the centre too.", "Densities of states are of both spins, and are converged to about 5%, except beside narrow peaks and in dips. Those at the Fermi level are averaged over about 0.1 eV, so beside a steep edge they take in its tail.", "The rest of the states lies in shells that aren't named, such as most elements' outer s, or in no orbital, as between the atoms. Most metals' empty p shells aren't projected on, so their neighbours' counts and shares take in part of that weight."], "values": {"filled_shells": {"Ru 4d": {"electrons_per_atom": 7.6, "centre_eV": -2.1, "lower_mark_eV": -4.8, "upper_mark_eV": -0.4}, "Zn 3d": {"electrons_per_atom": 9.9, "centre_eV": -7.02, "lower_mark_eV": -7.3, "upper_mark_eV": -6.0}, "Al 3p": {"electrons_per_atom": 2.0, "centre_eV": -3.67, "lower_mark_eV": -7.0, "upper_mark_eV": -0.9}}, "states_at_the_fermi_level_per_eV_per_atom": 0.87, "mean_states_per_eV_per_atom_in_ranges_from_the_fermi_level": {"−1.5 to 0 eV": 1.17, "−0.3 to 0 eV": 0.94, "0 to 0.3 eV": 0.76, "0 to 1.5 eV": 0.33}, "shares_at_the_fermi_level_percent": {"Ru 4d": 86, "Al 3p": 8, "Zn 3d": 1, "the rest": 5}, "states_at_the_fermi_level_per_eV_per_atom_of_its_element": {"Ru 4d": 1.5, "Zn 3d": 0.081, "Al 3p": 0.17}}, "structure": {"cell": {"a": 4.222, "b": 5.96, "c": 12.666}, "sites": [["Ru", "4g", 0, 0.2495, 0], ["Ru", "8l", 0, 0.2502, 0.3332], ["Zn", "2b", 0, 0.5, 0.5], ["Al", "2c", 0.5, 0.5, 0], ["Al", "4i", 0, 0, 0.1673], ["Al", "4j", 0.5, 0, 0.3336]], "relaxed_in": "r²SCAN", "starting_structure": "a calculated one from the Alexandria database"}, "ground_state": {"method": "r²SCAN", "program": "our DFT code", "energy_above_hull_meV_per_atom": 46, "magnetic_order": "none"}, "notes_on_the_results": {"notes": ["Within 1.5 eV of the Fermi level the density of states, per eV and atom and averaged over about 0.1 eV, is highest (1.55) at −0.85 eV. It stays above half of that from −2.03 to +0.18 eV, which reaches beyond those 1.5 eV. Within 1.5 eV of the Fermi level it is lowest (0.13) at the upper end of that range."]}, "run_times": {"this_property": ["Our DFT code, r²SCAN single point with density of states (12 atoms, 9×9×9 k-mesh, 16×16×16 k-mesh for the density of states): 51 s on 16 vCPUs (AMD EPYC)."]}}